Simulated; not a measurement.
{"formula": "Sc3Cu2In4", "space_group": "C2/m", "property": "relaxed structure and formation energy", "method": {"name": "r²SCAN", "program": "dft", "known_error": "On alloys and other crystals with few anions or none in our tests, it missed measured formation enthalpies by 0.05 eV per atom and volumes by 1.5% on average. Its competing phases and elements may have used any of our builds. Put on one zero, their energies agreed within 0.13 meV per atom in nine of ten, but about one magnetic run in fifty ended in another state."}, "notes": ["A learned potential took the relaxation's first steps, and DFT finished it. No distortion of lower symmetry was looked for, except any that an order of spins or orbitals brings, so the crystal may be unstable against one.", "The hull is built from a list of measured and predicted phases of these elements, in the same method. Most of those were relaxed by a learned potential and then loosely by DFT, which in a few left the potential's cell as it was.", "In our tests the cohesive energies of 22 transition metals missed by 0.4 eV per atom on average, and a compound carries its elements' errors in proportion.", "The states at the Fermi level are averaged over about 0.1 eV.", "A label such as Sc1 counts that element's sites, in the structure's order.", "The formation energy is relative to hcp Sc (ferromagnetic in r²SCAN, unlike the real metal; the moments lower that metal by about 40 meV per Sc atom), fcc Cu and tetragonal In.", "Our list of phases has no other structure of this formula, so none was compared."], "caution": "Some of these results are doubtful; see the notes after them.", "values": {"formation_energy_eV_per_atom": -0.394, "energy_above_hull_meV_per_atom": 49, "cohesive_energy_eV_per_atom": 3.67, "band_gap_eV": 0.0, "states_at_fermi_level_per_eV_per_atom": 0.52, "unenhanced_sommerfeld_coefficient_mJ_per_K2_per_mol_of_atoms": 1.22, "density_g_per_cm3": 6.65, "volume_Å3_per_atom": 20.0, "magnetic_order": "ferromagnetic", "kind_of_order_is_decided_in_this_method": true, "net_moment_μB_per_formula_unit": 1.31, "dimensions_of_bonding": 3, "is_polar": false, "nearest_neighbours_Å": {"Cu–In": 2.58, "Sc–Cu": 3.02, "Sc–In": 3.02}, "neighbours": {"Sc1": "8 In (4 at 3.02, 2 at 3.08 and 2 at 3.31 Å), 4 Cu at 3.14 Å and 2 Sc at 3.28 Å", "Sc2": "4 Cu (1 at 3.02, 1 at 3.06 and 2 at 3.20 Å), 8 In at 3.03 to 3.20 Å and 2 Sc at 3.16 and 3.28 Å", "Cu": "5 In (3 at 2.58 to 2.60 and 2 at 3.12 to 3.15 Å) and 6 Sc at 3.02 to 3.20 Å", "In1": "3 Cu (2 at 2.60 and 1 at 3.15 Å), 1 In at 2.87 Å and 6 Sc at 3.03 to 3.20 Å", "In2": "2 Cu at 2.58 and 3.12 Å, 2 In at 2.84 Å and 6 Sc at 3.02 to 3.31 Å"}, "lowest_mixture_of_other_formulas": [{"formula": "ScCuIn", "space_group": "P-62m", "share_of_atoms": 0.667, "formation_energy_eV_per_atom": -0.431, "structure_is_by_analogy": true}, {"formula": "ScIn2", "space_group": "Cmmm", "share_of_atoms": 0.333, "formation_energy_eV_per_atom": -0.467, "structure_is_from": "the Materials Project"}], "energy_above_that_mixture_meV_per_atom": 49}, "structure": {"cell": {"a": 10.337, "b": 4.636, "c": 8.592, "beta": 119.03}, "sites": [["Sc", "2a", 0, 0, 0], ["Sc", "4i", 0.3385, 0, 0.3349], ["Cu", "4i", 0.3937, 0, 0.7186], ["In", "4i", 0.0708, 0, 0.3918], ["In", "4i", 0.295, 0, 0.9432]], "relaxed_in": "r²SCAN", "before_relaxation": {"source": "a calculated one from the Alexandria database", "space_group": "C2/m", "cell": {"a": 10.431, "b": 4.683, "c": 8.67, "beta": 119.52}, "sites": [["Sc", "2a", 0, 0, 0], ["Sc", "4i", 0.3389, 0, 0.3344], ["Cu", "4i", 0.3955, 0, 0.7197], ["In", "4i", 0.0721, 0, 0.393], ["In", "4i", 0.2961, 0, 0.9444]]}}, "notes_on_the_results": {"notes": ["DFT often gives a metal weak moments that the real one lacks, so this one's may not be real."]}, "run_times": {"relaxation_and_ground_state": ["The learned potential PET-MAD, first guess at the structure, which DFT may not use (9 atoms): 15 s on 4 vCPUs (AMD EPYC).", "r²SCAN single point, 2 runs (9 atoms): 18 s (60 k-points, spin-polarised) and 18 s (240 k-points, light settings) on 4 vCPUs (AMD EPYC).", "r²SCAN single point, 18 runs (spin-polarised): from 9 s (9 atoms, 240 k-points, light settings) to 2.1 min (36 atoms, 72 k-points, light settings) on 16 vCPUs (AMD EPYC), summing to 9.2 min.", "r²SCAN relaxation, 2 runs (spin-polarised): 26 s (9 atoms, 240 k-points, 5 steps) and 51 s (18 atoms, 270 k-points, 4 steps) on 16 vCPUs (AMD EPYC).", "r²SCAN single point with band energies (9 atoms, 540 k-points, bands at 339 k-points, spin-polarised): 41 s on 16 vCPUs (AMD EPYC).", "Together these used 3.0 vCPU-hours."]}}